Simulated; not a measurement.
{"formula": "Rb2TeBr6", "space_group": "Fm-3m", "property": "the gap and the moments in a hybrid functional", "method": {"name": "a hybrid functional, starting from the crystal as relaxed in r²SCAN+rVV10", "program": "dft", "settings": {"hybrid": "PBE0"}, "run_in": "PBE0", "as_run": ["The DFT code calculated the crystal as relaxed in r²SCAN+rVV10, with no atom moved, in PBE0, which has 25% exact exchange at every range, with the rest of exchange and correlation from PBE."], "in_general": "Bands and any moments are made self-consistent in the hybrid from the ground state's magnetic order, with atoms held and without spin–orbit coupling. The less a crystal screens, the more exact exchange it needs. In our tests against 125 nonmagnetic solids' measured gaps, HSE06 was mostly nearer where PBE0 gave under 5 eV, which averaged 0.5 too wide. PBE0 was nearer above. Beyond 6.5 eV both fell short. The DFT code gives the levels and the moments, and our own scripts find the band edges among them."}, "notes": ["The DFT code calculated the crystal as relaxed in r²SCAN+rVV10, with no atom moved, in PBE0, which has 25% exact exchange at every range, with the rest of exchange and correlation from PBE."], "values": {"band_gap_by_PBE0_in_eV": 3.05}, "structure": {"cell": {"a": 10.701}, "sites": [["Rb", "8c", 0.25, 0.25, 0.25], ["Te", "4a", 0, 0, 0], ["Br", "24e", 0.2528, 0, 0]], "relaxed_in": "r²SCAN+rVV10", "starting_structure": "a calculated one from the Materials Project"}, "notes_on_the_results": {"notes": ["Band gap (PBE0): 3.05 eV, indirect, from X to L. The least direct gap is 3.39 eV, at L. r²SCAN+rVV10's own gap is 2.01 eV, from W to L, and its least direct gap is 2.33 eV."]}, "run_times": {"this_calculation": ["PBE0 single point with band energies (9 atoms, 3×3×3 k-mesh, bands at 3 k-points): 27 s on 16 vCPUs (AMD EPYC)."]}}